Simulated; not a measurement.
{"formula": "Pr(SO4)(OH)", "space_group": "P2_1/c", "property": "lattice thermal conductivity", "of": {"temperature_K": 600}, "method": {"name": "the phonons' Boltzmann equation with three-phonon, four-phonon and isotope scattering, and wave-like tunnelling between branches, on forces from r²SCAN", "program": "Our DFT code, phono3py 4.13 and FourPhonon 1.3, with our own scripts for the force constants", "known_error": "In our tests near 300 K, some in PBEsol, crystals that were too anharmonic for this method or had imaginary modes came out at 0.3 to 4 times the measured value."}, "notes": ["Wavevectors q are in the reciprocal axes of the conventional cell.", "Our tests of these vibrations against measurement had no crystal with a partly filled 4f shell in the core.", "The remaining notes are on the crystal's structure and ground state.", "Pr is calculated as trivalent, with its 4f electrons held in the core, so their moment and levels are left out. Its PAW file is pslibrary's, regenerated with an added f projector that was set by agreement with VASP.", "Pr's filled 4f level can really lie above the anions' bands, and narrow the gap greatly.", "The gap in r²SCAN is usually too narrow, unless a real 4f level lies inside it."], "caution": "Some of these results are doubtful; see the notes after them.", "structure": {"cell": {"a": 4.52, "b": 12.578, "c": 7.091, "beta": 111.38}, "sites": [["Pr", "4e", 0.1636, 0.0653, 0.3017], ["H", "4e", 0.2096, 0.6542, 0.972], ["S", "4e", 0.4031, 0.1448, 0.8857], ["O", "4e", 0.198, 0.0688, 0.9482], ["O", "4e", 0.2254, 0.2438, 0.816], ["O", "4e", 0.2368, 0.586, 0.0402], ["O", "4e", 0.3055, 0.6653, 0.441], ["O", "4e", 0.4696, 0.0953, 0.7162]], "relaxed_in": "r²SCAN", "starting_structure": "a measured one from the Crystallography Open Database"}, "values": {"conductivity_W_per_m_K": null}, "ground_state": {"method": "r²SCAN", "program": "our DFT code", "energy_above_hull_meV_per_atom": 0, "magnetic_order_without_4f_moments": "none"}, "notes_on_the_results": {"notes": ["The conductivity isn't settled, since the calculation gives its phonons a mean width of 10.5% of their frequencies, which is too wide for the method, whose limit is 8%. That width may be the method's error, since the crystal has stiff bonds, with phonons up to 3685 cm⁻¹, and where such bonds swing, as in a molecular ion, this method can overstate four-phonon scattering. Without four-phonon scattering, whose calculated rates are unsure once they are so high, the mean width would be 2.9%. The fitted force constants give no imaginary phonon.", "The solution itself came to 1.41 W/(m K), as a mean over directions. That and the figures below may be far off, and count as no values. In our tests, crystals that were too anharmonic mostly came out at 0.4 to 0.9 times their measured conductivities, but CuI at 4 times. The force constants were fitted to the forces in 70 randomly displaced supercells, with Born charges found by perturbation theory in our DFT code with r²SCAN.", "By direction, the solution came to 1.54 W/(m K) along a, 1.40 along b and 1.33 along c, and its principal values are 1.28, 1.40 and 1.54. The lowest lies 4° from the normal to a and b.", "The heat capacity is 2.92 MJ/(m³ K). In displacements as large as classical thermal motion's, the cubic forces are 19% of the harmonic ones. The strongest bonds set that figure, which says little of a loosely held atom. Over all the modes, most of which carry little heat, the phonons' widths are on average 10.5% of their frequencies, and would be 2.9% without four-phonon scattering. Four-phonon collisions make 23% of the scattering of those that carry the heat.", "Half of the heat is carried by phonons below 53 cm⁻¹, and nine tenths below 183, in a spectrum that reaches 3685 and whose widest gap runs from 1248 to 3679. Half is carried by free paths of over 8.1 nm, in modes that hold 0.53% of the heat capacity. Half is carried by phonons that are faster than 2.9 km/s, and half by those that live longer than 2.3 ps. These medians follow whichever modes still carry the heat, so more scattering can raise them.", "By frequency, in steps of 50 cm⁻¹ from zero, the shares of the heat are 40, 41, 6, 4, 1, 0, 1, 1 and 1%, with 4% above 450. By branch, counted from the lowest at each wavevector, the first 6 carry 24, 18, 14, 13, 9 and 1%, and the other 90 together 20%.", "These are the 8 modes with the largest shares of the heat on this mesh of 189 wavevectors, each with its number of equivalent wavevectors, its frequency, speed and lifetime, and their joint share: branch 4 at q = (0, 1/3, 0), ×2, 52 cm⁻¹, 5.5 km/s, 3.5 ps, 3.4%; branch 1 at q = (1/9, 1/3, 0), ×4, 31 cm⁻¹, 3.7 km/s, 4.8 ps, 3.0%; branch 4 at q = (1/9, 0, 0), ×2, 51 cm⁻¹, 5.5 km/s, 3.7 ps, 3.0%; branch 1 at q = (1/9, 0, 0), ×2, 26 cm⁻¹, 4.0 km/s, 6.5 ps, 2.7%; branch 5 at q = (0, 1/3, 1/7), ×4, 61 cm⁻¹, 4.9 km/s, 2.4 ps, 2.7%; branch 2 at q = (1/9, 0, −1/7), ×2, 27 cm⁻¹, 3.9 km/s, 6.6 ps, 2.5%; branch 1 at q = (0, 0, 1/7), ×2, 19 cm⁻¹, 2.9 km/s, 14 ps, 2.5%; branch 1 at q = (0, 1/3, 1/7), ×4, 31 cm⁻¹, 3.6 km/s, 3.9 ps, 2.4%. The modes nearest Γ also stand for the longer waves that the mesh misses, so their shares, and those of the lowest frequencies, depend on the mesh. The four-phonon rates are sampled at random, so the lifetime and share of a mode that is scattered mostly that way can be far off.", "It would be 27% higher without four-phonon scattering, the same with one isotope of each element, and the same by relaxation times, which treat every collision as resisting the flow. Tunnelling between modes gives 42% of it, or 0.59 W/(m K), which is left out of the shares of the heat above. Our own correction for the longest sound waves, which phono3py's mesh samples poorly, gives 11% of the conductivity. In grains of 100 nm, whose walls scatter every phonon, it is 1.31 W/(m K), or 93% as much. That includes 0.59 W/(m K) of tunnelling, which was calculated again with the walls' scattering added to the modes' widths. Of the heat in those grains, tunnelling aside, half is carried below 55 cm⁻¹ and nine tenths below 201, and the lowest three branches carry 54%. With tunnelling, the conductivity within such a grain is 1.42 W/(m K) along a, 1.32 along b and 1.25 along c. Tunnelling isn't calculated again for the mean values without four-phonon scattering and with one isotope of each element, but is held at 0.59 W/(m K).", "By the fitted force constants, the lowest optical mode at Γ is 35 cm⁻¹, moving the atoms mostly along c, with 59% of its kinetic energy on Pr, 29% on O and 12% on S; and the lowest mode of the waves that double the cell, at q = (0, 1/2, 0), is 23 cm⁻¹, moving the atoms mostly along c, with 57% of its kinetic energy on Pr, 30% on O and 12% on S. Under 40 cm⁻¹ the fit can be off by tens of cm⁻¹, and can hide a weak instability. A mode can be low because its atoms are heavy, so these shares needn't show which atom is held most loosely.", "At 600 K its phonons are strongly damped. Heat then also shifts their frequencies, which is left out, and can change the value by a third or more. The widths and the four-phonon share may be too high, and the conductivity too low, since the crystal has stiff bonds, with phonons up to 3685 cm⁻¹, and where such bonds swing, as in a molecular ion, this method can overstate four-phonon scattering. The 4f levels of Pr, which scatter phonons and hold heat in a real crystal, are left out. Hydrogen's zero-point motion is large, and its effect on the force constants is left out. In our test, r²SCAN gave LiH 1.5 times its measured conductivity, and NaH 3 times a pressed pellet's.", "A separate calculation of its harmonic spectrum, by frozen waves, found no imaginary mode at its own wavevectors."]}, "run_times": {"this_property": ["Drawing of randomly displaced supercells: 3 s on 4 vCPUs (AMD EPYC).", "Our DFT code, r²SCAN single point, 72 runs: from 8 s (96 atoms, 3 k-points) to 45 s (160 atoms, 6 k-points) on 16 vCPUs, summing to 18 min.", "Our DFT code, r²SCAN single point, 2 runs (96 atoms, 2 k-points): 21 s each on 4 vCPUs (AMD EPYC).", "Our DFT code, r²SCAN DFPT permittivity and Born charges with their ground state (32 atoms, 24 k-points): 1.8 min on 16 vCPUs (AMD EPYC).", "phono3py and FourPhonon, phonon Boltzmann transport with three-phonon scattering and randomly sampled four-phonon processes, after a fit of force constants to given forces (32 atoms, 189 three-phonon q-points): 18 min on 16 vCPUs (AMD EPYC).", "Together these used 10 vCPU-hours."]}}